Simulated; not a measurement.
{"material": "PbZr₀.₅Sn₀.₅O₃/SrSnO₃ on PbZr₀.₅Sn₀.₅O₃(001)", "family": "junctions of perovskite oxides", "design": {"substrate": "PbZr0.5Sn0.5O3", "face": "001", "first": "PbZr0.5Sn0.5O3", "second": "SrSnO3"}, "junction": "PbZr₀.₅Sn₀.₅O₃/SrSnO₃ on PbZr₀.₅Sn₀.₅O₃(001)", "structure": "perovskite", "substrate": "PbZr₀.₅Sn₀.₅O₃", "face": "(001)", "method": {"program": "dft", "version": "0.2.0 for most permittivities and relaxations of superlattices", "settings": "PAW at 520 eV. Each layer is relaxed in r²SCAN as a strained bulk crystal. Its band edges are those of a dielectric-dependent hybrid, which is PBE0 with its share of exact exchange set once to the inverse of the layer's electronic permittivity in r²SCAN. r²SCAN adds the shifts from a finer k-mesh and from spin–orbit coupling. The potentials at the atoms of an r²SCAN superlattice line up the two layers, whose middles are held while the interfaces relax, and the barriers are the mean of its two interfaces'."}, "check_against_measurements": {"summary": "The barrier for holes was compared with five measured junctions (Schafranek et al., 2011; Treske et al., 2015; Baniecki et al., 2017; Kim et al., 2019; Hoffmann et al., 2026), which are too few for a verdict. Two of the five are photoemission values that their authors think 0.3 and 0.4 eV too small, and two more junctions were left out since laboratories disagree. Its mean error was 0.58 eV in a value, more than the measured values' mean size of 0.34 eV, and 0.43 eV in a change between two junctions, which beats predicting no change (0.73 eV) only through one of the five. Two barriers calculated as 1.1 eV were measured as 0.16 and 0.30 eV, and one calculated as −0.54 eV as 0.15 eV. HSE06, which hadn't been chosen beforehand, did better on the same five, with 0.37 eV in a value and 0.16 eV in a change. The barrier for electrons did worse than predicting no change, with a mean error of 1.2 eV on six junctions, whose values were derived from valence offsets and gaps, or from tunnelling fits that their authors call underestimates (Kim et al., 2017 and 2019; Cho et al., 2021). Alloys and the gaps are unchecked.", "properties": {"barrier for holes": {"bar": "missed, with too few cases, an error in a change of 0.43 eV, against a bar of 0.35 and 0.73 for predicting no change, and an error in a value of 0.58 eV, against a bar of 0.17", "least_change_taken_as_resolved": "0.75 eV"}}, "failed": {"barrier for electrons": "an error in a change of 0.83 eV, against a bar of 0.13 and 0.27 for predicting no change"}}, "warnings": "An alloy is one small ordered cell, the interfaces are undoped, and the atoms don't vibrate. Whether a layer could be grown, or would relax its strain, separate or take another structure, is untested. Each bulk layer keeps a centre of inversion, so a ferroelectric is calculated unpolarised. The superlattice's free planes can polarise. In five junctions with a titanate, barring their moves in the plane changed the r²SCAN line-up by up to 0.05 eV. Relaxed in the DFT code's r²SCAN, eleven alloys' lattice constants lay from 0.1% below to 0.8% above the interpolated ones, so an alloy's strains can be out by that much. Two B cations in equal amounts are in rock-salt order, whose gap may be far from a random alloy's. The layers share an AO plane at one interface and a BO₂ plane at the other, and the barriers are the mean of the two. Those planes leave no charge even where the cations' valences differ, so any electron gas is left out.", "definitions": "The barrier for electrons is the second layer's conduction edge less the first's, and that for holes is the first's valence edge less the second's. Of the four methods, the last is the result, and the only one that the check against measurements speaks of. The substrate only sets the lattice in the plane. Strain is positive under tension, against a lattice that in an alloy is interpolated linearly between calculated ones.", "barriers_from_the_first_layer_into_the_second_eV": {"r²SCAN": {"electrons": -1.225, "holes": 0.558}, "HSE06": {"electrons": -1.281, "holes": 0.882}, "dielectric-dependent hybrid": {"electrons": -1.096, "holes": 1.254}, "that hybrid with spin–orbit coupling": {"electrons": -0.776, "holes": 1.246}}, "calculated_alignment": "staggered (type II)", "layers": [{"material": "PbZr₀.₅Sn₀.₅O₃", "is_an_ordered_model_of_an_alloy": true, "strains_along_the_cell_vectors_in_the_plane_percent": [0.0, 0.0], "principal_strains_in_the_plane_percent": [-0.0, -0.0], "strain_along_the_growth_percent": -0.17, "mean_bonds_A": {"Zr–O": 2.097, "Sn–O": 2.067}, "mean_B_O_B_angles_degrees": {"in the plane": 160.1, "across the plane": 159.6}, "electronic_permittivity_r2scan": 5.7, "share_of_exact_exchange": 0.175, "orbitals_of_the_edges_r2scan": {"valence": {"O 2p": 0.75, "Pb 6s": 0.238}, "conduction": {"O 2s": 0.194, "O 2p": 0.074, "Zr 5s": 0.01, "Zr 4d": 0.087, "Sn 5s": 0.035, "Pb 6p": 0.594}}, "gap_eV": {"r²SCAN": 3.114, "HSE06": 3.741, "dielectric-dependent hybrid": 3.885, "that hybrid with spin–orbit coupling": 3.577}, "structure_before_relaxing_A": {"symbols": ["O", "O", "O", "O", "O", "O", "O", "O", "O", "O", "O", "O", "Zr", "Sn", "Sn", "Zr", "Pb", "Pb", "Pb", "Pb"], "cell": [[5.802, 0.0, 0.0], [0.0, 5.802, 0.0], [0.0, 0.0, 8.206]], "positions": [[1.30545, 1.59555, -0.205132], [4.20645, 1.30545, 0.205132], [1.59555, 4.49655, -0.205132], [4.49655, 4.20645, 0.205132], [0.290126, 0.0, 2.0515], [2.610874, 2.901, 2.0515], [1.30545, 1.59555, 4.308132], [4.20645, 1.30545, 3.897868], [1.59555, 4.49655, 4.308132], [4.49655, 4.20645, 3.897868], [-0.290126, 0.0, 6.1545], [3.191126, 2.901, 6.1545], [0.0, 0.0, 0.0], [2.901, 2.901, 0.0], [0.0, 0.0, 4.103], [2.901, 2.901, 4.103], [2.901, 0.0, 2.0515], [0.0, 2.901, 2.0515], [2.901, 0.0, 6.1545], [0.0, 2.901, 6.1545]]}, "structure_after_relaxing_A": {"symbols": ["O", "O", "O", "O", "O", "O", "O", "O", "O", "O", "O", "O", "Zr", "Sn", "Sn", "Zr", "Pb", "Pb", "Pb", "Pb"], "cell": [[5.802, 0.0, 0.0], [0.0, 5.802, 0.0], [-0.004468, 0.0, 8.191875]], "positions": [[1.302082, 1.615004, 7.903666], [4.178303, 1.301706, 0.278101], [1.61923, 4.500294, 7.913774], [4.49545, 4.186996, 0.288209], [0.366631, 0.032948, 2.062753], [2.532135, 2.933948, 2.033185], [1.275069, 1.599294, 4.374038], [4.205316, 1.285996, 3.807728], [1.592216, 4.516004, 4.384146], [4.522463, 4.202706, 3.817837], [5.430901, -0.032948, 6.129122], [3.265397, 2.868052, 6.15869], [-0.0, -0.0, -0.0], [2.901, 2.901, 0.0], [-0.002234, -0.0, 4.095937], [2.898766, 2.901, 4.095937], [2.942516, -0.064758, 2.041636], [-0.04375, 2.836242, 2.054301], [2.855016, 0.064758, 6.150238], [0.039283, 2.965758, 6.137574]]}}, {"material": "SrSnO₃", "is_an_ordered_model_of_an_alloy": false, "strains_along_the_cell_vectors_in_the_plane_percent": [1.38, 1.38], "principal_strains_in_the_plane_percent": [1.38, 1.38], "strain_along_the_growth_percent": -1.07, "mean_bonds_A": {"Sn–O": 2.072}, "mean_B_O_B_angles_degrees": {"in the plane": 159.5, "across the plane": 156.1}, "electronic_permittivity_r2scan": 4.03, "share_of_exact_exchange": 0.248, "orbitals_of_the_edges_r2scan": {"valence": {"O 2p": 0.992, "Sr 4p": 0.005}, "conduction": {"O 2s": 0.228, "O 2p": 0.223, "Sn 5s": 0.451, "Sr 4s": 0.007, "Sr 5s": 0.091}}, "gap_eV": {"r²SCAN": 2.446, "HSE06": 3.342, "dielectric-dependent hybrid": 4.043, "that hybrid with spin–orbit coupling": 4.048}, "structure_before_relaxing_A": {"symbols": ["O", "O", "O", "O", "O", "O", "O", "O", "O", "O", "O", "O", "Sn", "Sn", "Sn", "Sn", "Sr", "Sr", "Sr", "Sr"], "cell": [[5.802, 0.0, 0.0], [0.0, 5.802, 0.0], [0.0, 0.0, 8.027694]], "positions": [[1.30545, 1.59555, -0.200681], [4.20645, 1.30545, 0.200681], [1.59555, 4.49655, -0.200681], [4.49655, 4.20645, 0.200681], [0.290116, 0.0, 2.006924], [2.610884, 2.901, 2.006924], [1.30545, 1.59555, 4.214528], [4.20645, 1.30545, 3.813166], [1.59555, 4.49655, 4.214528], [4.49655, 4.20645, 3.813166], [-0.290116, 0.0, 6.020771], [3.191116, 2.901, 6.020771], [0.0, 0.0, 0.0], [2.901, 2.901, 0.0], [0.0, 0.0, 4.013847], [2.901, 2.901, 4.013847], [2.901, 0.0, 2.006924], [0.0, 2.901, 2.006924], [2.901, 0.0, 6.020771], [0.0, 2.901, 6.020771]]}, "structure_after_relaxing_A": {"symbols": ["O", "O", "O", "O", "O", "O", "O", "O", "O", "O", "O", "O", "Sn", "Sn", "Sn", "Sn", "Sr", "Sr", "Sr", "Sr"], "cell": [[5.802, 0.0, 0.0], [0.0, 5.802, 0.0], [0.0, 0.0, 8.007339]], "positions": [[1.289927, 1.608853, 7.712003], [4.190927, 1.292147, 0.295335], [1.611073, 4.509853, 7.712003], [4.512073, 4.193147, 0.295335], [0.414261, 0.086964, 2.001835], [2.486739, 2.987964, 2.001835], [1.289927, 1.608853, 4.299005], [4.190927, 1.292147, 3.708334], [1.611073, 4.509853, 4.299005], [4.512073, 4.193147, 3.708334], [5.387739, -0.086964, 6.005504], [3.315261, 2.814036, 6.005504], [0.0, -0.0, 0.0], [2.901, 2.901, 0.0], [-0.0, 0.0, 4.003669], [2.901, 2.901, 4.003669], [2.932859, -0.149124, 2.001835], [-0.031859, 2.751876, 2.001835], [2.869141, 0.149124, 6.005504], [0.031859, 3.050124, 6.005504]]}}], "superlattice": {"thicknesses_A": {"PbZr₀.₅Sn₀.₅O₃": 22.5, "SrSnO₃": 26.0}, "atoms_held": [1, 3, 6, 8, 11, 14, 17, 20, 23, 26, 29, 31, 34, 36, 39, 42, 45, 48, 51, 53, 56, 59, 63, 66, 70, 73, 76, 79, 82, 85, 89, 92, 95, 98, 102, 105, 108, 111, 115, 118], "structure_before_relaxing_A": {"symbols": ["O", "O", "O", "O", "O", "O", "O", "O", "O", "O", "O", "O", "O", "O", "O", "O", "O", "O", "O", "O", "O", "O", "O", "O", "O", "O", "O", "O", "O", "O", "O", "O", "O", "Zr", "Zr", "Zr", "Sn", "Sn", "Sn", "Sn", "Sn", "Zr", "Zr", "Zr", "Pb", "Pb", "Pb", "Pb", "Pb", "Pb", "Pb", "Pb", "Pb", "Pb", "Pb", "O", "O", "O", "O", "O", "O", "O", "O", "O", "O", "O", "O", "O", "O", "O", "O", "O", "O", "O", "O", "O", "O", "O", "O", "O", "O", "O", "O", "O", "O", "O", "O", "O", "O", "O", "O", "O", "O", "O", "Sn", "Sn", "Sn", "Sn", "Sn", "Sn", "Sn", "Sn", "Sn", "Sn", "Sn", "Sn", "Sn", "Sr", "Sr", "Sr", "Sr", "Sr", "Sr", "Sr", "Sr", "Sr", "Sr", "Sr", "Sr", "Sr"], "cell": [[5.802, 0.0, 0.0], [0.0, 5.802, 0.0], [-0.012287, 0.0, 48.551508]], "positions": [[1.294263, 1.615004, 48.263299], [1.302082, 1.615004, 7.903666], [1.297614, 1.615004, 16.095541], [4.173835, 1.301706, 8.469976], [4.169367, 1.301706, 16.661851], [1.611411, 4.500294, 48.273407], [1.61923, 4.500294, 7.913774], [1.614762, 4.500294, 16.105649], [4.490982, 4.186996, 8.480084], [4.486514, 4.186996, 16.671959], [0.366631, 0.032948, 2.062753], [0.362163, 0.032948, 10.254628], [0.357695, 0.032948, 18.446503], [2.532135, 2.933948, 2.033185], [2.527667, 2.933948, 10.22506], [2.523199, 2.933948, 18.416935], [1.275069, 1.599294, 4.374038], [1.270601, 1.599294, 12.565913], [1.266133, 1.599294, 20.757788], [4.205316, 1.285996, 3.807728], [4.200848, 1.285996, 11.999603], [4.19638, 1.285996, 20.191478], [1.592216, 4.516004, 4.384146], [1.587748, 4.516004, 12.576021], [1.58328, 4.516004, 20.767896], [4.522463, 4.202706, 3.817837], [4.517995, 4.202706, 12.009712], [4.513527, 4.202706, 20.201587], [5.430901, 5.769052, 6.129122], [5.426433, 5.769052, 14.320997], [3.265397, 2.868052, 6.15869], [3.260929, 2.868052, 14.350565], [3.256461, 2.868052, 22.54244], [-0.0, 0.0, 0.0], [5.797532, 0.0, 8.191875], [5.793064, 0.0, 16.38375], [2.896532, 2.901, 8.191875], [2.892064, 2.901, 16.38375], [5.799766, 0.0, 4.095937], [5.795298, 0.0, 12.287812], [5.79083, 0.0, 20.479687], [2.898766, 2.901, 4.095937], [2.894298, 2.901, 12.287812], [2.88983, 2.901, 20.479687], [2.942516, 5.737242, 2.041636], [2.938048, 5.737242, 10.233511], [2.93358, 5.737242, 18.425386], [5.75825, 2.836242, 2.054301], [5.753782, 2.836242, 10.246176], [5.749314, 2.836242, 18.438051], [2.855016, 0.064758, 6.150238], [2.850548, 0.064758, 14.342113], [0.039283, 2.965758, 6.137574], [0.034815, 2.965758, 14.329449], [0.030347, 2.965758, 22.521324], [1.27764, 1.608853, 24.234155], [1.27764, 1.608853, 32.241494], [1.27764, 1.608853, 40.248833], [4.17864, 1.292147, 24.824826], [4.17864, 1.292147, 32.832165], [4.17864, 1.292147, 40.839504], [4.190927, 1.292147, 0.295335], [1.598786, 4.509853, 24.234155], [1.598786, 4.509853, 32.241494], [1.598786, 4.509853, 40.248833], [4.499786, 4.193147, 24.824826], [4.499786, 4.193147, 32.832165], [4.499786, 4.193147, 40.839504], [4.512073, 4.193147, 0.295335], [0.401974, 0.086964, 26.531326], [0.401974, 0.086964, 34.538665], [0.401974, 0.086964, 42.546004], [2.474452, 2.987964, 26.531326], [2.474452, 2.987964, 34.538665], [2.474452, 2.987964, 42.546004], [1.27764, 1.608853, 28.828496], [1.27764, 1.608853, 36.835835], [1.27764, 1.608853, 44.843174], [4.17864, 1.292147, 28.237825], [4.17864, 1.292147, 36.245164], [4.17864, 1.292147, 44.252503], [1.598786, 4.509853, 28.828496], [1.598786, 4.509853, 36.835835], [1.598786, 4.509853, 44.843174], [4.499786, 4.193147, 28.237825], [4.499786, 4.193147, 36.245164], [4.499786, 4.193147, 44.252503], [5.375452, 5.715036, 22.527656], [5.375452, 5.715036, 30.534995], [5.375452, 5.715036, 38.542334], [5.375452, 5.715036, 46.549673], [3.302974, 2.814036, 30.534995], [3.302974, 2.814036, 38.542334], [3.302974, 2.814036, 46.549673], [5.789713, 0.0, 24.529491], [5.789713, 0.0, 32.53683], [5.789713, 0.0, 40.544169], [2.888713, 2.901, 24.529491], [2.888713, 2.901, 32.53683], [2.888713, 2.901, 40.544169], [2.901, 2.901, 0.0], [5.789713, 0.0, 28.53316], [5.789713, 0.0, 36.540499], [5.789713, 0.0, 44.547838], [2.888713, 2.901, 28.53316], [2.888713, 2.901, 36.540499], [2.888713, 2.901, 44.547838], [2.920572, 5.652876, 26.531326], [2.920572, 5.652876, 34.538665], [2.920572, 5.652876, 42.546004], [5.757854, 2.751876, 26.531326], [5.757854, 2.751876, 34.538665], [5.757854, 2.751876, 42.546004], [2.856854, 0.149124, 22.527656], [2.856854, 0.149124, 30.534995], [2.856854, 0.149124, 38.542334], [2.856854, 0.149124, 46.549673], [0.019572, 3.050124, 30.534995], [0.019572, 3.050124, 38.542334], [0.019572, 3.050124, 46.549673]]}, "structure_after_relaxing_A": {"symbols": ["O", "O", "O", "O", "O", "O", "O", "O", "O", "O", "O", "O", "O", "O", "O", "O", "O", "O", "O", "O", "O", "O", "O", "O", "O", "O", "O", "O", "O", "O", "O", "O", "O", "Zr", "Zr", "Zr", "Sn", "Sn", "Sn", "Sn", "Sn", "Zr", "Zr", "Zr", "Pb", "Pb", "Pb", "Pb", "Pb", "Pb", "Pb", "Pb", "Pb", "Pb", "Pb", "O", "O", "O", "O", "O", "O", "O", "O", "O", "O", "O", "O", "O", "O", "O", "O", "O", "O", "O", "O", "O", "O", "O", "O", "O", "O", "O", "O", "O", "O", "O", "O", "O", "O", "O", "O", "O", "O", "O", "Sn", "Sn", "Sn", "Sn", "Sn", "Sn", "Sn", "Sn", "Sn", "Sn", "Sn", "Sn", "Sn", "Sr", "Sr", "Sr", "Sr", "Sr", "Sr", "Sr", "Sr", "Sr", "Sr", "Sr", "Sr", "Sr"], "cell": [[5.802, 0.0, 0.0], [0.0, 5.802, 0.0], [-0.012287, 0.0, 48.551508]], "positions": [[1.322119, 1.587699, 48.239093], [1.302082, 1.615004, 7.903666], [1.338432, 1.569683, 16.091685], [4.173835, 1.301706, 8.469976], [4.176649, 1.300634, 16.633256], [1.578685, 4.470423, 48.241787], [1.61923, 4.500294, 7.913774], [1.569123, 4.450411, 16.097977], [4.490982, 4.186996, 8.480084], [4.482752, 4.183302, 16.652272], [0.29557, -0.126625, 2.075694], [0.362163, 0.032948, 10.254628], [0.299011, -0.121861, 18.457611], [2.598673, 2.773215, 2.030756], [2.527667, 2.933948, 10.22506], [2.580839, 2.779475, 18.418064], [1.337162, 1.533649, 4.393978], [1.270601, 1.599294, 12.565913], [1.334453, 1.527592, 20.790005], [4.212329, 1.288986, 3.839518], [4.200848, 1.285996, 11.999603], [4.183109, 1.263641, 20.262456], [1.526771, 4.449673, 4.389857], [1.587748, 4.516004, 12.576021], [1.54427, 4.475691, 20.795], [4.506492, 4.208822, 3.860719], [4.517995, 4.202706, 12.009712], [4.494792, 4.214567, 20.240606], [5.424575, 5.744119, 6.139252], [5.426433, 5.769052, 14.320997], [3.268489, 2.803543, 6.163397], [3.260929, 2.868052, 14.350565], [3.235022, 2.835242, 22.53925], [0.029933, 0.041613, 0.001757], [5.797532, 0.0, 8.191875], [5.799491, 0.026228, 16.376851], [2.896532, 2.901, 8.191875], [2.892585, 2.914486, 16.377878], [5.797541, 0.021665, 4.114417], [5.795298, 0.0, 12.287812], [5.79529, 0.021437, 20.503667], [2.887671, 2.942431, 4.108786], [2.894298, 2.901, 12.287812], [2.873296, 2.934395, 20.490367], [2.9705, 6.014885, 2.048879], [2.938048, 5.737242, 10.233511], [2.952534, 5.98877, 18.449678], [5.734526, 3.109715, 2.049979], [5.753782, 2.836242, 10.246176], [5.725823, 3.10321, 18.439948], [2.86207, 0.16614, 6.149369], [2.850548, 0.064758, 14.342113], [0.0404, 3.018748, 6.141642], [0.034815, 2.965758, 14.329449], [0.048943, 3.033912, 22.547489], [1.286636, 1.589541, 24.252355], [1.27764, 1.608853, 32.241494], [1.279562, 1.608214, 40.242235], [4.17073, 1.284078, 24.83843], [4.17864, 1.292147, 32.832165], [4.181157, 1.293891, 40.834065], [4.153846, 1.272625, 0.213417], [1.587096, 4.501222, 24.247338], [1.598786, 4.509853, 32.241494], [1.598325, 4.508912, 40.242288], [4.478731, 4.206011, 24.864843], [4.499786, 4.193147, 32.832165], [4.499822, 4.19501, 40.833852], [4.523743, 4.1504, 0.227876], [0.399176, 0.087802, 26.535259], [0.401974, 0.086964, 34.538665], [0.408771, 0.08908, 42.532569], [2.467328, 2.980979, 26.539567], [2.474452, 2.987964, 34.538665], [2.472584, 2.990545, 42.535399], [1.276746, 1.606422, 28.833253], [1.27764, 1.608853, 36.835835], [1.284262, 1.606842, 44.827706], [4.177385, 1.29079, 28.24407], [4.17864, 1.292147, 36.245164], [4.179737, 1.290908, 44.236603], [1.598327, 4.5087, 28.831561], [1.598786, 4.509853, 36.835835], [1.601507, 4.509252, 44.828366], [4.498658, 4.190002, 28.243946], [4.499786, 4.193147, 36.245164], [4.504161, 4.191191, 44.236645], [5.369692, 5.709147, 22.530295], [5.374253, 5.713327, 30.536862], [5.375452, 5.715036, 38.542334], [5.411348, 5.729023, 46.523551], [3.303239, 2.812807, 30.537816], [3.302974, 2.814036, 38.542334], [3.310691, 2.82094, 46.52784], [5.774836, -0.007249, 24.533073], [5.789713, 0.0, 32.53683], [5.790973, 0.000466, 40.537293], [2.896955, 2.897147, 24.544921], [2.888713, 2.901, 32.53683], [2.889287, 2.90138, 40.539125], [2.891915, 2.928464, -0.010736], [5.78798, -0.002212, 28.53616], [5.789713, 0.0, 36.540499], [5.792653, 0.000319, 44.525587], [2.887395, 2.89902, 28.538947], [2.888713, 2.901, 36.540499], [2.892807, 2.901269, 44.533291], [2.913441, 5.65313, 26.547516], [2.920572, 5.652876, 34.538665], [2.922457, 5.652407, 42.534205], [5.757146, 2.747781, 26.539402], [5.757854, 2.751876, 34.538665], [5.760242, 2.752206, 42.532832], [2.851771, 0.13991, 22.532114], [2.856464, 0.14837, 30.538398], [2.856854, 0.149124, 38.542334], [2.877858, 0.149345, 46.51936], [0.018526, 3.049314, 30.537644], [0.019572, 3.050124, 38.542334], [0.023772, 3.056448, 46.517615]]}}, "run_times": ["r²SCAN relaxation of a strained layer in the DFT code, 4 runs (20 atoms): 53 to 116 s each on 16 vCPUs (AMD EPYC, Intel Xeon).", "r²SCAN bands and permittivity of a strained layer in the DFT code, 2 runs (20 atoms): 89 to 110 s each on 16 vCPUs (AMD EPYC, Intel Xeon).", "r²SCAN, HSE06, dielectric-dependent hybrid and spin–orbit levels of a strained layer in the DFT code, 2 runs (20 atoms): 84 to 155 s each on 16 vCPUs (AMD EPYC).", "r²SCAN relaxation of the superlattice (120 atoms): 462 s on 16 vCPUs (Intel Xeon)."]}